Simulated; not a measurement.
{"formula": "HgCdSe2", "space_group": "I-42d", "property": "orbital make-up of the electronic states", "method": {"name": "r²SCAN+rVV10, with Löwdin's projections of the states", "program": "our DFT code", "known_error": "In our tests on 61 crystals, our DFT code and VASP agreed within 0.05 eV on a centre and 1 point on a share nine times in ten, but another choice of orbitals often changes a share by 10 to 60% of itself, and typically moves a centre by 0.1 eV, or by 0.3 for an early metal's d and 0.7 for a metal's p."}, "notes": ["Our DFT code projects the states on free atoms' orbitals, made orthogonal by Löwdin's method, and our own script averages over energy, so counts and shares are approximate.", "A shell's centre is the mean energy of the middle 80% of its filled states, over all its element's atoms, and its marks are the means around their 10% and 90% points. Its count includes its share of the bonds, so a formally empty shell has one too.", "In our tests against measurement (in arXiv:1505.05245 and arXiv:2007.11150), r²SCAN put the d states of Zn and Cd 1.6 to 3.2 eV too high.", "Energies are from the valence-band top, and states are counted down to −17 eV. A shell may have gaps between its marks, so its centre is a mean and needn't be a level. Weight in a distant band can pull a mark far out, and the centre too.", "The shares of the highest filled and the lowest empty state are means over any states that are degenerate with them. Those within 0.3 eV can differ, since a flatter band nearby can outweigh that state.", "These states are calculated without spin–orbit coupling, which would split Hg 5d and Se 4p, and could mix or swap the make-up of the band edges.", "The remaining notes are on the crystal's structure and ground state.", "The ground state's two gaps alone don't show whether spin–orbit coupling has inverted the bands."], "caution": "Some of these results are doubtful; see the notes after them.", "values": {"filled_shells": {"Hg 5d": {"electrons_per_atom": 10.0, "centre_eV": -6.42, "lower_mark_eV": -6.7, "upper_mark_eV": -5.3}, "Cd 4d": {"electrons_per_atom": 10.0, "centre_eV": -8.1, "lower_mark_eV": -8.3, "upper_mark_eV": -7.8}, "Se 4p": {"electrons_per_atom": 5.1, "centre_eV": -2.27, "lower_mark_eV": -5.5, "upper_mark_eV": -0.7}}, "shares_within_0.3_eV_of_the_valence_band_top_percent": {"Se 4p": 88, "Hg 5d": 7, "Cd 4d": 3, "the rest": 2}, "shares_within_0.3_eV_of_the_conduction_band_bottom_percent": {"Se 4p": 15, "Hg 5d": 1, "the rest": 84}, "shares_of_the_highest_filled_state_percent": {"Se 4p": 89, "Hg 5d": 7, "Cd 4d": 3, "the rest": 1}, "shares_of_the_lowest_empty_state_percent": {"Se 4p": 3, "the rest": 97}}, "structure": {"cell": {"a": 6.117, "c": 12.268}, "sites": [["Hg", "4a", 0, 0, 0], ["Cd", "4b", 0, 0, 0.5], ["Se", "8d", 0.2531, 0.25, 0.125]], "relaxed_in": "r²SCAN+rVV10", "starting_structure": "a calculated one from the Alexandria database"}, "ground_state": {"method": "r²SCAN+rVV10", "program": "our DFT code", "energy_above_hull_meV_per_atom": 17, "magnetic_order": "none"}, "notes_on_the_results": {"notes": ["At the conduction-band bottom the band is so light that few k-points lie near it, so the shares within 0.3 eV of it may be off by 10 points.", "The rest of the states lies in shells that aren't named, such as most elements' outer s, or in no orbital, as between the atoms. At the conduction-band bottom it is so large that the named shells are a poor description. Most metals' empty p shells aren't projected on, so their neighbours' counts and shares take in part of that weight.", "The remaining notes are on the crystal's structure and ground state.", "In r²SCAN+rVV10, a gap as narrow as this crystal's is often half the real one, or less."]}, "run_times": {"this_property": ["Our DFT code, r²SCAN+rVV10 single point with density of states (8 atoms, 6×6×6 k-mesh, 10×10×10 k-mesh for the density of states): 27 s on 16 vCPUs (AMD EPYC)."]}}